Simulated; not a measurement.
{"formula": "LaN", "space_group": "Fm-3m", "property": "surface energy and band edges", "of": {"face": "(1 0 0)", "termination": "LaN, with LaN at 2.65 Å beneath it as cut"}, "method": {"name": "r²SCAN on a slab, with HSE06 for the band edges that are marked so", "program": "dft", "known_error": "In our tests on ten faces, ionisation energies were on average 0.4 eV off in HSE06 and 0.8 in r²SCAN, and up to 1.1 and 1.7 too low (MgO), and seven faces' affinities 0.3 and 0.4 eV off on average, and up to 0.9 and 1.2; the surface energy is untested."}, "notes": ["The cut breaks 14.2 La–N (2.65 Å) bonds per nm², for the two new faces together.", "The slab is bare and stoichiometric. A learned potential (PET-OMat) chose its cut and starting positions, from which r²SCAN relaxed it, with its middle held. A reconstruction may have been missed.", "The remaining notes are on the crystal's structure and ground state.", "A real form can lie above another if it is made at high pressure or temperature. DFT can also misrank two forms, as r²SCAN puts rutile above anatase, and hcp Co above bcc."], "caution": "Some of these results are doubtful; see the notes after them.", "structure": {"cell": {"a": 5.305}, "sites": [["La", "4a", 0, 0, 0], ["N", "4b", 0.5, 0.5, 0.5]], "relaxed_in": "r²SCAN", "starting_structure": "a measured one from the Crystallography Open Database", "slab": {"atoms": 16, "thickness_A": 21.2, "surface_cell": {"a": 3.75, "b": 3.75, "gamma": 90.0}}}, "values": {"surface_energy_J_per_m2": null, "ionisation_energy_eV": 2.71, "electron_affinity_eV": 2.51, "ionisation_energy_hse06_eV": 3.22, "electron_affinity_hse06_eV": 2.43, "gap_at_face_eV": 0.2, "tensile_surface_stress_averaged_over_directions_N_per_m": 2.3, "outer_atoms_move_out_from_slab_middle_A": {"La": -0.07, "N": -0.23}}, "ground_state": {"method": "r²SCAN", "program": "dft", "energy_above_hull_meV_per_atom": 12, "magnetic_order": "none"}, "notes_on_the_results": {"notes": ["Relaxed in a learned potential, the crystal would itself distort in this face's cell. That may have lowered the surface energy by up to 0.07 J/m², so it isn't given as a value. The slab's free planes may have distorted too, so its other values are less sure.", "The remaining notes are on the crystal's structure and ground state.", "The crystal lies 12 meV per atom above another structure of this formula, one from our own calculations in space group I4mm.", "In r²SCAN, a gap as narrow as this crystal's is often half the real one, or less."]}, "run_times": {"this_property": ["The learned potential PET-OMat, first guess at the structure, which DFT may not use (2 atoms): 8 s on 4 vCPUs (AMD EPYC).", "The learned potential PET-OMat, screening and relaxations of candidate slabs, 3 runs (at most 128 atoms): from 24 s (1 face) to 60 s (7 faces) on 16 vCPUs (AMD EPYC), summing to 2.0 min.", "r²SCAN relaxation in a fixed cell, 3 runs (cell with vacuum, 5 steps): from 11 s (12 atoms, 36 k-points) to 36 s (26 atoms, 25 k-points) on 4 vCPUs, summing to 72 s.", "r²SCAN relaxation in a fixed cell, 3 runs (cell with vacuum): from 31 s (36 atoms, 25 k-points, 8 steps) to 48 s (56 atoms, 12 k-points, 7 steps) on 16 vCPUs (AMD EPYC), summing to 2.1 min.", "r²SCAN single point, 8 runs: from 4 s (2 atoms, 832 k-points) to 72 s (26 atoms, 36 k-points, cell with vacuum) on 4 vCPUs, summing to 2.8 min.", "r²SCAN single point, 4 runs (cell with vacuum): from 15 s (40 atoms, 9 k-points) to 44 s (56 atoms, 20 k-points) on 16 vCPUs (AMD EPYC), summing to 2.0 min.", "r²SCAN single point with band energies, 3 runs (cell with vacuum): from 11 s (16 atoms, 64 k-points, bands at 23 k-points) to 86 s (56 atoms, 20 k-points, bands at 20 k-points) on 16 vCPUs (AMD EPYC), summing to 2.3 min.", "r²SCAN single point with band energies, 2 runs (2 atoms, bands at 1 k-point): 4 s (7×7×7 k-mesh) and 5 s (8×8×8 k-mesh) on 4 vCPUs (AMD EPYC).", "HSE06 single point with band energies, 2 runs (2 atoms, 7×7×7 k-mesh): 5 s (bands at 3 k-points) and 6 s (bands at 1 k-point) on 16 vCPUs (AMD EPYC).", "HSE06 single point, 3 runs (cell with vacuum): from 43 s (12 atoms, 25 k-points) to 36 min (40 atoms, 9 k-points) on 16 vCPUs (AMD EPYC), summing to 45 min.", "Together these used 15 vCPU-hours.", "These runs were for 3 cuts of its faces together."]}}